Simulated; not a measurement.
{"material": "amorphous Al₃₈Zr₃₆Hf₂₆ oxynitride with 27% N", "family": "amorphous high-κ oxides", "design": {"base": "Al", "second": "Hf", "second_percent": 26, "third": "Zr", "third_percent": 36, "fourth": null, "fourth_percent": 0, "nitrogen": 27}, "nominal_atomic_percent": {"Al": 14.65, "Hf": 10.02, "N": 16.59, "O": 44.87, "Zr": 13.87}, "method": "The learned potential PET-MAD-S 1.6 cooled 6 melts of about 100 atoms (starting temperature 4100 to 4500 K) at 90 to 99 K/ps, with its pressure corrected to DFT's, to 45% of their starting temperature, and then to 300 K in a few ps. r²SCAN+rVV10 then relaxed each glass's atoms and volume at 0 K. Springs kept the hot anions from pairing. So fast a quench leaves more disorder than a real glass has, and the composition may really crystallise or unmix. VASP then calculated the cells in r²SCAN+rVV10 at one k-point, without spin. A cell counts as relaxed if no force is over 0.15 eV/Å. A learned potential proposes how the ions follow a strain or a field, and directions in which it slides are pinned. That can leave one cell's modulus a fifth too high. The moduli are Voigt's averages, an upper bound. Neighbours are counted within 1.32 times the cation's usual distance to its three nearest anions, and their means are over the cations. The mean bond length averages each kind of bond's median. The formation energy is from the elements' crystals and molecules, whose runs had their own cutoff and k-meshes, with no correction. The electrons' responses are plain r²SCAN's. The spectrum is of independent electrons on a finer mesh, with the empty bands raised by HSE06's shift. Tauc's line is fitted where α is 30,000 to 200,000 per cm, and no gap is given where it ends well below the cells' lowest transitions. The index is at 633 nm, from ε∞ in a finite field, with that spectrum's dispersion.", "check_against_measurements": {"summary": "Against measurements on dense films and bulk glasses of oxides and oxynitrides, this method's mean error, and its root-mean-square error in a change, were: density 1% low and 5% (45 cases); Young's modulus 18% low and 21% (29 cases); index 1% high and 3% (34 cases); dielectric constant κ 3% low and 37% (76 cases); Tauc gap 13% low and 23% (31 cases, and 1 with no value). Over amorphous materials of all sorts, they were 1% high and 2% for 50 bond lengths, and 1% high and 13% for 53 coordination numbers. No formation energy or thermal conductivity was compared.", "properties": {"density": {"bar": "met", "least_change_taken_as_resolved": "12%"}, "Young's modulus": {"bar": "missed, with an error in a change of 21% (23% among films), against a bar of 11% and 64% for predicting no change", "least_change_taken_as_resolved": "26%"}, "refractive index": {"bar": "missed, with an error in a change of 4.1% among films, against a bar of 3.5% and 19% for predicting no change", "least_change_taken_as_resolved": "7%"}, "dielectric constant κ": {"bar": "missed, with an error in a change of 37% (45% among films), against a bar of 15% and 90% for predicting no change", "least_change_taken_as_resolved": "57%"}, "Tauc gap": {"bar": "missed, with an error in a change of 23%, against a bar of 9% and 39% for predicting no change", "least_change_taken_as_resolved": "26%"}, "mean bond length": {"bar": "missed, with an error in a change of 2.7% among films, against a bar of 2% and 22% for predicting no change", "least_change_taken_as_resolved": "4%"}, "mean coordination number": {"bar": "missed, with an error in a change of 13% (15% among films), against a bar of 10% and 69% for predicting no change", "least_change_taken_as_resolved": "17%"}}}, "known_limit": "In the comparison with measurements, five of nine films with much La or Zr had a calculated κ of 1.6 to 1.8 times the measured one, though two of LaLuO₃ had a third too little. So a rise in κ that comes from adding either may not be real.", "density_g_per_cm3": {"mean": 6.101, "standard_error": 0.069, "cells": 6}, "youngs_modulus_gpa": {"mean": 157.883, "standard_error": 8.043, "cells": 6}, "refractive_index": {"mean": 2.215, "standard_error": 0.017, "cells": 4}, "static_dielectric_constant": {"mean": 20.591, "standard_error": 1.401, "cells": 4}, "tauc_gap_ev": {"mean": 3.833, "standard_error": 0.061, "cells": 4}, "mean_coordination": {"mean": 5.552, "standard_error": 0.081, "cells": 6}, "mean_bond_length_angstrom": {"mean": 2.052, "standard_error": 0.006, "cells": 6}, "formation_energy_ev_per_atom": {"mean": -2.931, "standard_error": 0.01, "cells": 6}, "reuss_lower_bound_on_youngs_modulus_gpa": 148.28, "neighbours": {"Al": {"N": {"number": 1.216, "median_distance_angstrom": 1.884}, "O": {"number": 3.273, "median_distance_angstrom": 1.81}}, "Hf": {"N": {"number": 1.883, "median_distance_angstrom": 2.166}, "O": {"number": 4.383, "median_distance_angstrom": 2.121}}, "N": {"Al": {"number": 1.07, "median_distance_angstrom": 1.884}, "Hf": {"number": 1.13, "median_distance_angstrom": 2.166}, "Zr": {"number": 1.78, "median_distance_angstrom": 2.167}}, "O": {"Al": {"number": 1.067, "median_distance_angstrom": 1.81}, "Hf": {"number": 0.974, "median_distance_angstrom": 2.121}, "Zr": {"number": 1.256, "median_distance_angstrom": 2.159}}, "Zr": {"N": {"number": 2.119, "median_distance_angstrom": 2.167}, "O": {"number": 4.036, "median_distance_angstrom": 2.159}}}, "spectrum": {"note": "Near and below the gap it includes the defect states that so fast a quench leaves.", "photon_energy_ev": [2.8, 3.3, 3.8, 4.3, 4.8, 5.3, 5.8, 6.3, 6.8], "epsilon_2": [0.0, 0.0, 0.013, 0.322, 1.269, 2.308, 3.266, 3.94, 4.631]}, "notes_on_the_results": {"remarks": ["HSE06's highest filled and lowest empty levels at Γ, which may be a defect's, lie 3.81, 3.74, 3.87, 4.16 eV apart in the cells. It puts the six levels on each side of the gap 0.91 eV further apart, on average, than r²SCAN does.", "Tauc's line is fitted to the cells' mean r²SCAN spectrum of independent electrons, raised by that much, where α is 30,000 to 200,000 cm⁻¹. α first reaches 10,000 cm⁻¹ at 4.15 eV and 100,000 cm⁻¹ at 4.75 eV.", "The cells' own indices are 2.236, 2.221, 2.166, 2.236, and those cells' mean density is 6.132 g/cm³."]}, "run_times": ["melt and quench on the learned potential PET-MAD-S 1.6 (with VASP's single points, to correct its pressure), 6 runs (99 to 101 atoms): 7,672 to 8,318 s each on 4 vCPUs (AMD EPYC).", "r²SCAN+rVV10 relaxation in VASP, 6 runs (99 to 101 atoms): 303 to 1,517 s each on 16 vCPUs (AMD EPYC, Intel Xeon).", "r²SCAN response to a field in VASP, 4 runs (99 to 101 atoms): 840 to 1,816 s each on 16 vCPUs (AMD EPYC, Intel Xeon).", "r²SCAN+rVV10 force constants in VASP, 4 runs (99 to 101 atoms): 629 to 792 s each on 16 vCPUs (AMD EPYC).", "r²SCAN+rVV10 elastic constants in VASP, 6 runs (99 to 101 atoms): 721 to 1,749 s each on 16 vCPUs (AMD EPYC).", "HSE06 levels in VASP, 4 runs (99 to 101 atoms): 220 to 236 s each on 16 vCPUs (AMD EPYC).", "r²SCAN optical spectrum in VASP, 4 runs (99 to 101 atoms): 484 to 923 s each on 16 vCPUs (AMD EPYC, Intel Xeon)."]}